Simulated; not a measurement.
{"formula": "Sr2Pd2Ag", "space_group": "Immm", "property": "relaxed structure and formation energy", "method": {"name": "r²SCAN", "program": "dft", "known_error": "On alloys and other crystals with few anions or none in our tests, it missed measured formation enthalpies by 0.05 eV per atom and volumes by 1.5% on average. Its competing phases and elements may have used any of our builds. Put on one zero, their energies agreed within 0.13 meV per atom in nine of ten, but about one magnetic run in fifty ended in another state."}, "notes": ["A learned potential took the relaxation's first steps, and DFT finished it. No distortion of lower symmetry was looked for, except any that an order of spins or orbitals brings, so the crystal may be unstable against one.", "The hull is built from a list of measured and predicted phases of these elements, in the same method. Most of those were relaxed by a learned potential and then loosely by DFT, which in a few left the potential's cell as it was.", "In our tests the cohesive energies of 22 transition metals missed by 0.4 eV per atom on average, and a compound carries its elements' errors in proportion.", "The states at the Fermi level are averaged over about 0.1 eV.", "The formation energy is relative to fcc Sr (ferromagnetic in r²SCAN, unlike the real metal; the moments lower that metal by about 8 meV per Sr atom), fcc Pd (ferromagnetic in r²SCAN, unlike the real metal; the moments lower that metal by about 10 meV per Pd atom) and fcc Ag.", "Our list of phases has no other structure of this formula, so none was compared."], "values": {"formation_energy_eV_per_atom": -0.55, "energy_above_hull_meV_per_atom": 0, "cohesive_energy_eV_per_atom": 3.48, "band_gap_eV": 0.0, "states_at_fermi_level_per_eV_per_atom": 0.3, "unenhanced_sommerfeld_coefficient_mJ_per_K2_per_mol_of_atoms": 0.71, "density_g_per_cm3": 6.75, "volume_Å3_per_atom": 24.41, "magnetic_order": "none", "dimensions_of_bonding": 3, "is_polar": false, "nearest_neighbours_Å": {"Pd–Pd": 2.78, "Pd–Ag": 2.79, "Sr–Pd": 3.1}, "neighbours": {"Sr": "6 Pd (2 at 3.10 and 4 at 3.25 Å), 4 Ag (2 at 3.44 and 2 at 3.56 Å) and 5 Sr (1 at 3.59 and 4 at 3.84 Å)", "Pd": "2 Pd at 2.78 and 3.08 Å, 2 Ag at 2.79 Å and 6 Sr (2 at 3.10 and 4 at 3.25 Å)", "Ag": "4 Pd at 2.79 Å and 8 Sr (4 at 3.44 and 4 at 3.56 Å) [icosahedron]"}, "lowest_mixture_of_other_formulas": [{"formula": "Sr2Pd3", "space_group": "Cmce", "share_of_atoms": 0.6, "formation_energy_eV_per_atom": -0.644, "structure_is_from": "OQMD"}, {"formula": "SrAg2", "space_group": "Imma", "share_of_atoms": 0.24, "formation_energy_eV_per_atom": -0.287, "structure_is_from": "the Materials Project"}, {"formula": "Sr2PdAg", "space_group": "P2_1/m", "share_of_atoms": 0.16, "formation_energy_eV_per_atom": -0.463, "structure_is_from": "OQMD"}], "energy_above_that_mixture_meV_per_atom": -20}, "structure": {"cell": {"a": 4.642, "b": 5.855, "c": 8.981}, "sites": [["Sr", "4i", 0, 0, 0.2999], ["Pd", "4g", 0, 0.263, 0], ["Ag", "2b", 0, 0.5, 0.5]], "relaxed_in": "r²SCAN", "before_relaxation": {"source": "a calculated one from the Alexandria database", "space_group": "Immm", "cell": {"a": 4.658, "b": 5.948, "c": 9.07}, "sites": [["Sr", "4i", 0, 0, 0.2989], ["Pd", "4g", 0, 0.2664, 0], ["Ag", "2b", 0, 0.5, 0.5]]}}, "notes_on_the_results": {"notes": ["The relaxed crystal is itself among the listed phases, one built by analogy with a form of Ca₂Pd₂Ag.", "No lower state came from starting with parallel spins."]}, "run_times": {"relaxation_and_ground_state": ["The learned potential PET-MAD, first guess at the structure, which DFT may not use (5 atoms): 16 s on 4 vCPUs (AMD EPYC).", "r²SCAN single point, 5 runs (5 atoms): from 7 s (256 k-points, spin-polarised, light settings) to 15 s (756 k-points) on 4 vCPUs (AMD EPYC), summing to 56 s.", "r²SCAN relaxation (5 atoms, 320 k-points, 5 steps): 19 s on 4 vCPUs (AMD EPYC).", "r²SCAN single point with band energies (5 atoms, 432 k-points, bands at 268 k-points): 25 s on 4 vCPUs (AMD EPYC).", "Together these used 7.7 vCPU-minutes."]}}